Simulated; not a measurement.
{"film": "amorphous Ga₂O₃", "defect": "one H in an oxygen vacancy", "method": "Plane-wave PAW DFT in VASP 6.6.1, with the potentials In_d, Ga_d_GW, Zn, O and H, at 450 eV, in a periodic amorphous cell of about 72 metal atoms, made self-consistent at the one k-point (¼, ¼, ¼). Each run begins with a rough one in PBEsol, which in a charged cell gives a BRMIX warning, as it starts from neutral atoms. Every run is a single point at a structure that r²SCAN relaxed in our DFT code, in a cell that a learned potential had quenched. A defect's structure is a minimum from a search about one site. It needn't be the lowest there, nor its charge the stable one. The cell has one defect for about 100 O, and a uniform background cancels any charge. Its O are matched to the perfect film's by the least movement, which also names any vacant site, and a distance from the defect is from the nearest of that site and its H. r²SCAN and LAK are meta-GGAs, and HSE06 is a screened hybrid. A hyperfine coupling, as ESR or ENDOR sees it, is between the cell's one unpaired electron and a nucleus, with the atoms at rest, scalar relativity and no spin–orbit coupling. It has an isotropic (Fermi contact) part and a dipolar one, and its principal values include both. The core's polarisation is included for O, and left out for the metals. The nuclear g-factors are 5.586 for ¹H, −0.758 for ¹⁷O, 1.231 for ¹¹⁵In, 1.344 for ⁶⁹Ga and 0.350 for ⁶⁷Zn, from PySCF's table. An atom's spin is that within its own sphere, so the atoms' spins add up to less than one, and H's small sphere holds only about 37% of a neutral H atom's. The spread is the share of the atoms over which the spin lies, by the participation ratio of their spins' sizes. The pattern's standard deviation is that in field of all the ESR lines together, resolved splittings included, from the couplings of all the cell's In, Ga and H, taken as those isotopes, over all directions, at a g of 2 and in a much greater field. It isn't one line's width, and where one nucleus gives most of it, ESR may see separate lines. In, Ga and Zn count as bonded to O within 2.65, 2.35 and 2.5 Å, and to H within 2.45, 2.2 and 2.25, and H to O within 1.3.", "film's_making": "The film is modelled by 8 cubic, periodic and stoichiometric cells of 180 atoms, with no surface and no hydrogen of their own. A learned potential cooled each from a melt, at 10 K/ps from 1,900 to 700 K, at no pressure. r²SCAN relaxed the cells to zero pressure, though a cube keeps a shear stress of about 1 GPa, and aged them: it put a vacancy (neutral, and +2) or a proton at each O, or a hydride beside each metal atom, relaxed, undid that and relaxed again, and kept any form that was over 0.04 eV lower with no O–O or metal–metal bond. A wider search can still find lower ones. A sputtered or ALD film isn't made so, and its structure may differ.", "known_errors": "Such a form is almost never the stable one, and many sites have none. Of about 2,100, 99% lay over the mean of the two neighbouring charges in HSE06, and a neutral H atom by 1.7 to 3.2 eV. In eight small radicals in r²SCAN, each element's largest principal values were on average within 3% of those of PySCF with all electrons. In another, whose spin lies in a p orbital of O, r²SCAN's isotropic part there was 50% too large, and HSE06's 4%. At a Zn with spin in its d shell, the core's term that is left out can exceed the isotropic coupling. In six defects' cells in r²SCAN, four k-points moved the largest isotropic coupling by at most 3%, though in three the gap closed, so a larger cell, which wasn't tried, might not hold the electron so. LAK's and HSE06's values are at r²SCAN's structure, and would differ at their own. No second code has repeated a film.", "lab_check": "Against the largest principal values at ten nuclei, of interstitial Zn in ZnSe, H in CaF₂, muonium in MgO and the radicals ZnH, GaO and InO, HSE06's median miss was 5%, with eight within 30%, which passes our bars of 15% and three quarters. r²SCAN's was 5%, and LAK's 6%. But the only Ga and In among them, in GaO and InO, were 46 and 68% too small in HSE06, 30 and 44% in r²SCAN, and 10 and 12% in LAK. We found no measured coupling of a vacancy, or in a film.", "series": "Hyperfine couplings: single H atoms in oxygen vacancies in amorphous Ga₂O₃", "cell": {"name": "cell 3, site 165", "atoms_with_no_defect": "Ga72 O108", "side_Å": 12.74, "film's_density_g/cm³": 5.26}, "charge": "0", "hydrogen_is": "H on metal", "metals_about_the_vacant_site_in_the_perfect_film": "Ga3", "atoms_within_4_Å_of_the_defect_or_described_below,_by_their_numbers_in_this_cell,_xyz_in_Å": "the vacant site: 0.20 -0.13 0.05; H 179: 0.00 0.00 0.00; Ga 54: -1.35 -0.70 -0.65; Ga 68: -0.02 0.66 1.56; O 167: 1.91 0.66 1.21; Ga 50: 2.44 0.50 -0.48; O 78: -0.37 -2.43 -0.42; O 75: -0.51 -0.21 -2.39; O 135: -1.81 0.02 1.78; O 77: -0.70 2.36 1.17; O 83: -2.54 0.82 -0.65; O 147: 2.34 -1.05 -1.51; O 177: 1.62 1.87 -1.50; Ga 26: 1.22 -2.62 -1.34; Ga 30: 0.37 1.36 -2.77; O 170: 0.52 0.14 3.24; O 136: -2.90 -1.75 -0.23; O 140: -0.85 -2.35 2.44; Ga 2: 2.73 -0.55 2.35; Ga 8: -2.69 1.65 1.43; O 93: 1.87 -2.17 2.33; Ga 31: -0.88 -3.46 1.04; O 91: -0.99 2.57 -2.47; Ga 4: 0.11 3.76 0.36; Ga 51: -2.65 1.81 -2.18; Ga 40: -0.58 4.31 -2.10; Ga 33: -2.08 6.25 1.20; Ga 25: 2.34 4.21 2.52; O 124: -0.49 5.56 0.44", "about_this_form": ["A wider search in r²SCAN has since found a lower form at this site and charge."], "electrons": "one more than O²⁻, OH⁻, H⁻ and H₂ need", "energy_over_the_mean_of_the_two_neighbouring_charges'_forms_in_HSE06_in_dft,_which_is_positive_if_this_form_is_never_the_stable_one_eV": 1.54, "spin's_spread": {"r²SCAN": 0.039, "LAK": 0.04, "HSE06": 0.037}, "atom_with_the_most_spin_in_its_sphere": {"r²SCAN": "Ga 40", "LAK": "Ga 40", "HSE06": "Ga 40"}, "nuclei,_which_are_any_H_and_the_atoms_with_the_most_spin_or_contact_density": [{"nucleus": "¹H of atom 179", "neighbours_(and_how_many_O_each_metal_has)": "Ga at 1.65 Å (4 O), Ga at 1.70 Å (4 O); nearest O at 2.35 and 2.46 Å", "spin_in_s,_p_and_d": {"r²SCAN": "0.000 0.000 0.000", "LAK": "0.000 0.000 0.000", "HSE06": "0.000 0.000 0.000"}, "isotropic_coupling_MHz": {"r²SCAN": -0.1, "LAK": -0.3, "HSE06": -0.1}, "principal_values_MHz": {"r²SCAN": [-0.8, -1.3, 1.7], "LAK": [-1.0, -1.5, 1.5], "HSE06": [-0.8, -1.2, 1.8]}}, {"nucleus": "⁶⁹Ga of atom 40", "neighbours": "O at 1.82, 1.83 and 1.83 Å; nearest metal Ga at 2.61 Å", "from_the_defect_Å": 4.83, "in_the_perfect_film": "O at 1.82, 1.84, 1.84 and 1.85 Å; nearest metal Ga at 2.94 Å", "moved_from_there_Å": 0.22, "spin_in_s,_p_and_d": {"r²SCAN": "0.058 0.091 0.014", "LAK": "0.061 0.094 0.013", "HSE06": "0.062 0.098 0.016"}, "isotropic_coupling_MHz": {"r²SCAN": 1107, "LAK": 1141, "HSE06": 1143}, "principal_values_MHz": {"r²SCAN": [1044, 1044, 1234], "LAK": [1072, 1074, 1277], "HSE06": [1076, 1077, 1276]}}, {"nucleus": "⁶⁹Ga of atom 4", "neighbours": "O at 1.80, 1.84 and 1.90 Å; nearest metal Ga at 2.61 Å", "from_the_defect_Å": 3.78, "in_the_perfect_film": "O at 1.80, 1.87, 1.87 and 1.88 Å; nearest metal Ga at 2.90 Å", "moved_from_there_Å": 1.29, "spin_in_s,_p_and_d": {"r²SCAN": "0.061 0.082 0.019", "LAK": "0.061 0.083 0.018", "HSE06": "0.063 0.088 0.020"}, "isotropic_coupling_MHz": {"r²SCAN": 1170, "LAK": 1149, "HSE06": 1184}, "principal_values_MHz": {"r²SCAN": [1107, 1114, 1290], "LAK": [1082, 1089, 1277], "HSE06": [1118, 1124, 1309]}}, {"nucleus": "¹⁷O of atom 124", "neighbours_(and_how_many_O_each_metal_has)": "Ga at 1.89 Å (4 O), Ga at 1.89 Å (4 O), Ga at 1.90 Å (3 O)", "from_the_defect_Å": 5.6, "in_the_perfect_film": "Ga at 1.84 Å (4 O), Ga at 1.87 Å (4 O), Ga at 1.99 Å (5 O)", "moved_from_there_Å": 1.05, "spin_in_s,_p_and_d": {"r²SCAN": "0.012 0.111 0.000", "LAK": "0.012 0.113 0.000", "HSE06": "0.013 0.106 0.000"}, "isotropic_coupling_MHz": {"r²SCAN": -107, "LAK": -111, "HSE06": -106}, "principal_values_MHz": {"r²SCAN": [-85, -85, -152], "LAK": [-90, -90, -153], "HSE06": [-84, -85, -150]}}, {"nucleus": "¹⁷O of atom 91", "neighbours_(and_how_many_O_each_metal_has)": "Ga at 1.83 Å (3 O), Ga at 1.85 Å (4 O), Ga at 1.85 Å (4 O)", "from_the_defect_Å": 3.69, "in_the_perfect_film": "Ga at 1.82 Å (4 O), Ga at 1.83 Å (4 O), Ga at 1.85 Å (4 O)", "moved_from_there_Å": 0.21, "spin_in_s,_p_and_d": {"r²SCAN": "0.006 0.078 0.000", "LAK": "0.006 0.079 0.000", "HSE06": "0.006 0.074 0.000"}, "isotropic_coupling_MHz": {"r²SCAN": -51.8, "LAK": -55.6, "HSE06": -50.0}, "principal_values_MHz": {"r²SCAN": [-35.5, -35.8, -84.0], "LAK": [-40.0, -40.2, -86.4], "HSE06": [-34.6, -34.7, -80.9]}}, {"nucleus": "⁶⁹Ga of atom 33", "neighbours": "O at 1.78, 1.86, 1.87 and 1.89 Å; nearest metal Ga at 3.14 Å", "from_the_defect_Å": 6.7, "in_the_perfect_film": "O at 1.81, 1.85, 1.85 and 1.94 Å; nearest metal Ga at 2.77 Å", "moved_from_there_Å": 0.83, "spin_in_s,_p_and_d": {"r²SCAN": "0.002 0.003 0.002", "LAK": "0.002 0.003 0.002", "HSE06": "0.002 0.004 0.002"}, "isotropic_coupling_MHz": {"r²SCAN": 34.9, "LAK": 28.0, "HSE06": 30.0}, "principal_values_MHz": {"r²SCAN": [31.3, 31.9, 41.7], "LAK": [24.3, 24.9, 34.7], "HSE06": [26.5, 27.0, 36.5]}}, {"nucleus": "⁶⁹Ga of atom 25", "neighbours": "O at 1.77, 1.82, 1.87 and 1.88 Å; nearest metal Ga at 2.80 Å", "from_the_defect_Å": 5.43, "in_the_perfect_film": "O at 1.76, 1.81, 1.85 and 1.91 Å; nearest metal Ga at 2.97 Å", "moved_from_there_Å": 0.15, "spin_in_s,_p_and_d": {"r²SCAN": "0.001 0.002 0.001", "LAK": "0.001 0.002 0.001", "HSE06": "0.001 0.002 0.001"}, "isotropic_coupling_MHz": {"r²SCAN": 28.8, "LAK": 27.3, "HSE06": 24.5}, "principal_values_MHz": {"r²SCAN": [27.0, 27.4, 32.1], "LAK": [25.4, 25.7, 30.8], "HSE06": [22.8, 23.1, 27.7]}}], "ESR_pattern's_standard_deviation_mT": {"whole": {"r²SCAN": 64.6, "LAK": 64.9, "HSE06": 65.9}, "without_the_nucleus_that_adds_most": {"r²SCAN": 44.4, "LAK": 45.8, "HSE06": 45.8}}, "run_times": ["r²SCAN single point with spin, and hyperfine couplings, in VASP (180 atoms): 1,582 s on 16 vCPUs (AMD EPYC).", "LAK single point with spin, and hyperfine couplings, in VASP (180 atoms): 1,840 s on 16 vCPUs (Intel Xeon).", "HSE06 single point with spin, and hyperfine couplings, in VASP (180 atoms): 5,074 s on 32 vCPUs (Intel Xeon)."]}